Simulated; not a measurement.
{"film": "amorphous TiSi₂O₆", "guest": "Zn", "charge": "+2", "method": "Plane-wave PAW DFT in our DFT code, at Γ, in fixed periodic cells with one added atom of the guest. Many starts were proposed by a learned potential, and r²SCAN found every structure here, with a cutoff of 330 eV, coarse grids and a held total spin. Energies are single points at those structures, with a free spin and the program's search for lower electronic states, in r²SCAN, r²SCAN+rVV10 and PBEsol at 570 eV, and in HSE06 and DD-PBE0 at 510 eV. (The cutoffs are smooth, and the program's warnings quote their upper ends, 10% higher.) Another method may prefer another site, spin or path than r²SCAN's. DD-PBE0 is PBE0 with 1/ε∞ of exact exchange, here 0.37. A full shell with a wide gap was tested for a magnetic state only in r²SCAN. There is no spin–orbit coupling, and no thermal or zero-point term. A cell's highest filled and lowest empty Kohn–Sham levels are given where they lie at the guest, shifted for its images, which can put them outside the gap.", "cells": "The film is modelled by 5 periodic cells, with no surface, which were chosen from 8 for a low energy and a wide gap. They were quenched from the melt, with springs to keep hot anions from pairing: 3 by the learned potential NEP89, under 1 GPa, at a median of about 10 K/ps and 2 by the learned potential PET-MAD-S 1.6 at a median of about 300 K/ps. The learned potential PET-MAD-S 1.6 then annealed each briefly and kept whichever of 210 or more local disturbances lowered it, and r²SCAN+rVV10 relaxed it to zero stress. This record uses 2 of them.", "check_against_measurements": "This film and charge haven't been checked. In the method's main check, which it missed, singly charged ions' barriers in SiO₂ and As₂Se₃ were about a quarter too low. Six looser comparisons were from 56% too low to 31% too high, and four disputed or doubtful measurements were missed by factors of 2 to 9.", "known_errors": "Cells' barriers scatter by a median 21% of their mean. A missed chain leaves a barrier too high, and a missed site too low. Searched twice as hard from another seed, 11 barriers under 2.8 eV moved by a mean of 7% (37% at worst). Higher ones are usually too high: 11 moved by a mean of 12% (39% at worst), mostly downwards. The RPA, at r²SCAN's structures, differed from 113 full shells' barriers by a mean of 4%, and VASP's r²SCAN from 14 barriers by 1%. In cells four times as large, 9 barriers at charge +1 moved by a mean of 1.4%, and 3 other saddles weren't found again. Real films have rarer and deeper traps, and other defects, than a few small cells do.", "film_alone": {"atoms_in_a_cell": {"O": 72, "Si": 24, "Ti": 12}, "density_g_per_cm3": 2.47, "r²SCAN_permittivity_at_Γ_as_a_median_of_three_cells": {"static": 5.7, "optical": 2.7}, "gap_at_Γ_eV": {"r²SCAN": 3.78, "r²SCAN+rVV10": 3.78, "PBEsol": 3.38, "HSE06": 5.08, "DD-PBE0": 7.1}}, "definitions": "A cell's barrier is the highest top on the lowest chain of hops found that takes the guest from its lowest site to a site at least 10 Å away, and counts from the lowest site. The search, in r²SCAN, pulled the guest from the low sites in many directions, ran elastic bands between some of them, converged the saddles that mattered, and relaxed to both sides of each. The other methods were run only at the first site and r²SCAN's one or two highest tops, so they can miss their own highest. It's that atom's own barrier, with no field and no other defect. The charge is the whole cell's, and the barrier has no correction for its images. The film's strain energy is that of its atoms as they stand, with the guest taken away, over the untouched film. Its lasting change compares the last site with the first, each emptied and relaxed. Two of the film's atoms count as bonded up to 0.33 Å over their covalent radii's sum, unless both are Si, Ge, B or P and they share two or more N, O or C neighbours. A bond is listed as broken or made only if their distance also changes by over 0.5 Å, and a metal's contacts with metals, Si or Ge aren't listed.", "this_charge's_mean_energy_over_the_stablest_at_mid-gap_eV": {"r²SCAN": 0.0, "HSE06": 0.0}, "mean_barrier_eV": {"r²SCAN": 1.49, "r²SCAN+rVV10": 1.51, "PBEsol": 1.4, "HSE06": 1.5, "DD-PBE0": 1.6}, "methods_spread_percent_of_r²SCAN's": 13, "methods_agree_on_the_cells'_order": true, "rates": {"about": "log₁₀ of the rate a second of such a move, from each method's mean barrier, with an assumed prefactor of 10¹³ a second, no field, and the film and the charge unchanged. An error of 0.2 eV is 1.5 powers of ten at 400 °C.", "100 °C": {"r²SCAN": -7.1, "r²SCAN+rVV10": -7.4, "PBEsol": -5.9, "HSE06": -7.3, "DD-PBE0": -8.6, "r²SCAN's_slowest_and_fastest_cells": [-7.6, -6.6]}, "400 °C": {"r²SCAN": 1.8, "r²SCAN+rVV10": 1.7, "PBEsol": 2.5, "HSE06": 1.8, "DD-PBE0": 1.0, "r²SCAN's_slowest_and_fastest_cells": [1.6, 2.1]}}, "by_cell": {"cell 1": {"search": "268 pulls and 12 bands met 103 sites and 27 converged saddles, in 9,234 force calls, of which the last 3,640 gained little or nothing.", "barrier_eV": {"r²SCAN": 1.53, "r²SCAN+rVV10": 1.58, "PBEsol": 1.41, "HSE06": 1.51, "DD-PBE0": 1.63}, "r²SCAN": {"lowest_site": {"film's_bonds_changed": {"broken": {"Ti–O": 2}, "made": {"Ti–O": 4}}, "neighbours_Å": "O 1.85, O 1.98, O 2.09, O 2.20", "guest's_Bader_charge_e": 1.4, "cell's_moment_μB": 0, "highest_filled_level": {"over_the_film's_valence_edge_eV": -0.83, "share_on_the_guest": 0.03}, "film's_strain_energy_eV": 3.3, "atoms_within_3.6_Å_of_the_guest_xyz": "O -1.68 -0.76 -0.19; O 1.39 0.84 1.13; O 0.86 -0.44 -1.85; O 0.33 -1.20 1.82; O 0.48 -2.72 -0.62; Si 0.51 -2.04 -2.06; Si 1.16 -0.09 2.72; O -1.98 2.03 -1.27; Ti 0.24 -2.97 1.19; Si -3.16 -0.72 0.40; Si 2.50 2.10 1.10; O 1.23 2.23 -2.52"}, "highest_top": {"distance_from_the_lowest_site_Å": 8.2, "film's_bonds_changed_since_then": {"broken": {"Ti–O": 4}, "made": {"Ti–O": 2}}, "neighbours_Å": "O 1.92, O 1.93, O 2.18, O 2.23", "guest's_Bader_charge_e": 1.41, "cell's_moment_μB": 0, "film's_strain_energy_eV": 2.33, "atoms_within_3.6_Å_of_the_guest_xyz": "O -0.52 1.25 -1.37; O 0.43 -1.02 1.58; O -1.89 -0.30 1.06; O 0.00 -1.12 -1.92; O 2.18 0.73 1.11; Si -1.18 -0.04 -2.33; Si -1.08 -0.88 2.34; Si 2.02 -0.66 1.93; O -2.53 -0.39 -1.61; Si -1.58 2.58 -1.26; Ti -3.42 0.34 -0.02; O -2.85 2.04 -0.44"}, "hops": [{"top_eV": 0.71, "neighbours_at_the_top_Å": "O 1.86, O 2.06, O 2.10, O 2.13", "next_site_eV": 0.5, "neighbours_there_Å": "O 1.86, O 2.04, O 2.11, O 2.13", "guest_moves_Å": 0.3, "film's_largest_move_Å": 1.2, "lesser_sites_passed": 1}, {"top_eV": 1.07, "neighbours_at_the_top_Å": "O 1.75, O 1.90, O 1.95", "next_site_eV": 0.43, "neighbours_there_Å": "O 1.88, O 2.00, O 2.04, O 2.13, O 2.47", "guest_moves_Å": 3.6, "film's_largest_move_Å": 0.8, "lesser_sites_passed": 1}, {"top_eV": 1.44, "neighbours_at_the_top_Å": "O 1.86, O 1.96, O 2.13", "next_site_eV": 0.83, "neighbours_there_Å": "O 1.98, O 2.03, O 2.05, O 2.14", "guest_moves_Å": 3.4, "film's_largest_move_Å": 1.5, "lesser_sites_passed": 2}, {"top_eV": 1.53, "neighbours_at_the_top_Å": "O 1.92, O 1.93, O 2.18, O 2.23", "next_site_eV": 0.33, "neighbours_there_Å": "O 1.88, O 1.94, O 2.04, O 2.18", "guest_moves_Å": 4.3, "film's_largest_move_Å": 1.3, "lesser_sites_passed": 3}], "film's_bonds_changed_at_the_end": {"broken": {"Ti–O": 4}, "made": {"Ti–O": 2}}, "lasting_change_in_the_film_eV": 0.06}}, "cell 2": {"search": "199 pulls and 14 bands met 77 sites and 17 converged saddles, in 5,999 force calls, of which the last 3,838 gained little or nothing.", "barrier_eV": {"r²SCAN": 1.45, "r²SCAN+rVV10": 1.44, "PBEsol": 1.38, "HSE06": 1.49, "DD-PBE0": 1.57}, "r²SCAN": {"lowest_site": {"film's_bonds_changed": "none", "neighbours_Å": "O 1.85, O 2.00, O 2.10, O 2.16", "guest's_Bader_charge_e": 1.41, "cell's_moment_μB": 0, "film's_strain_energy_eV": 1.88, "atoms_within_3.6_Å_of_the_guest_xyz": "O -1.04 0.09 1.53; O 1.13 -0.93 -1.35; O -0.77 1.59 -1.14; O 1.58 1.46 -0.15; Si 0.77 2.11 -1.44; O 2.20 -0.08 1.79; O 1.84 -2.41 0.74; Si 2.53 1.39 1.21; Si 2.34 -1.97 -0.72; O -0.54 2.76 1.48; Si 1.45 -0.28 -2.93; Si -1.95 -0.90 2.50; O 1.25 1.32 -2.76; Ti -1.97 1.83 2.09"}, "highest_top": {"distance_from_the_lowest_site_Å": 5.2, "film's_bonds_changed_since_then": "none", "neighbours_Å": "O 1.87, O 1.90, O 2.07", "guest's_Bader_charge_e": 1.36, "cell's_moment_μB": 0, "film's_strain_energy_eV": 2.34, "atoms_within_3.6_Å_of_the_guest_xyz": "O -1.82 -0.22 0.35; O 1.09 -0.40 -1.50; O 1.61 0.13 1.30; O 0.95 -2.21 0.77; Ti 2.46 -0.65 -0.30; O -1.66 0.29 -2.22; Ti 0.88 -1.25 2.47; Si -2.72 0.31 -1.00; O -0.93 -1.11 2.59; Si -2.32 -0.98 1.79; O 0.61 2.60 2.01"}, "hops": [{"top_eV": 1.29, "neighbours_at_the_top_Å": "O 1.94, O 1.98, O 2.15", "next_site_eV": 0.01, "neighbours_there_Å": "O 1.97, O 1.97, O 2.02, O 2.04", "guest_moves_Å": 4.7, "film's_largest_move_Å": 0.5, "lesser_sites_passed": 1}, {"top_eV": 1.45, "neighbours_at_the_top_Å": "O 1.87, O 1.90, O 2.07", "next_site_eV": 0.99, "neighbours_there_Å": "O 2.02, O 2.04, O 2.09, O 2.10", "guest_moves_Å": 3.0, "film's_largest_move_Å": 0.6}, {"top_eV": 1.21, "neighbours_at_the_top_Å": "O 2.00, O 2.04, O 2.08, O 2.22", "next_site_eV": 0.9, "neighbours_there_Å": "O 1.99, O 2.02, O 2.06, O 2.20", "guest_moves_Å": 3.2, "film's_largest_move_Å": 0.8, "lesser_sites_passed": 1}, {"top_eV": 1.34, "neighbours_at_the_top_Å": "O 1.85, O 2.00, O 2.12", "next_site_eV": 0.9, "neighbours_there_Å": "O 1.98, O 2.12, O 2.18, O 2.20", "guest_moves_Å": 4.6, "film's_largest_move_Å": 1.1, "lesser_sites_passed": 2}], "film's_bonds_changed_at_the_end": "none", "lasting_change_in_the_film_eV": 0.0}}}, "run_times": ["further relaxations at one charge, in r²SCAN at the searches' cutoff, in our DFT code, 2 runs (109 atoms): 72 to 81 s each on one H100.", "a stretch of the search for hops, in r²SCAN at the searches' cutoff, in our DFT code, 2 runs (109 atoms): 670 to 1,069 s each on one H100.", "single points in r²SCAN, with the search for lower states, in our DFT code, 7 runs (108 to 109 atoms): 89 to 848 s each on 8 vCPUs (AMD EPYC 9755).", "single points in r²SCAN, then r²SCAN+rVV10, then PBEsol, with the search for lower states, in our DFT code, 6 runs (109 atoms): 169 to 205 s each on 8 vCPUs (AMD EPYC 9755).", "single points in HSE06, then DD-PBE0, with the search for lower states, in our DFT code, 6 runs (109 atoms): 16 to 25 s each on one H100.", "relaxations of the film with the guest taken out, in r²SCAN at the searches' cutoff, in our DFT code, 2 runs (108 atoms): 347 to 393 s each on 4 vCPUs (AMD EPYC 9755).", "bands that could complete a lower chain, in r²SCAN at the searches' cutoff, in our DFT code (109 atoms): 37 s on one H100."]}